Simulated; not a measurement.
{"formula": "Sr2YIrO6", "space_group": "Fm-3m", "property": "magnetocrystalline anisotropy and orbital moments", "method": {"name": "r²SCAN with spin–orbit coupling, by second variation with a local stand-in for r²SCAN's exchange–correlation kernel in the spins' response", "program": "dft", "known_error": "On 20 ferromagnetic metals in our tests, given their measured structures and orders, it had the measured easy direction for 15 and the anisotropy constant within a factor of two for 10, but another order can reverse its sign."}, "notes": ["These values belong to the calculated collinear order, which may well not be the real one, and another order would have others.", "The finest k-mesh has 343 points, with 86 empty bands and a smearing of 0.1 eV.", "By its cubic symmetry the crystal has no anisotropy of second order.", "The remaining notes are on the crystal's structure and ground state.", "Without a U, r²SCAN can turn an insulating oxide or halide with moments into a metal.", "The magnetic orders were compared without spin–orbit coupling, which is strong on Ir, and can change which is lowest.", "r²SCAN can give a metal moments that are too large, or that the real one lacks, and can choose the wrong order."], "caution": "The crystal's structure or ground state is in some doubt; see the notes after the results.", "structure": {"cell": {"a": 8.234}, "sites": [["Sr", "8c", 0.25, 0.25, 0.25], ["Y", "4a", 0, 0, 0], ["Ir", "4b", 0.5, 0.5, 0.5], ["O", "24e", 0.2641, 0, 0]], "relaxed_in": "r²SCAN", "starting_structure": "a calculated one from the Open Quantum Materials Database"}, "values": {"anisotropy_constant_MJ_per_m3": null}, "ground_state": {"method": "r²SCAN", "program": "dft", "energy_above_hull_meV_per_atom": 33, "magnetic_order": "ferromagnetic"}, "notes_on_the_results": {"notes": ["None of the figures below is given as a value, since it is an oxide or a halide that comes out as a metal, which is often false and then spoils the anisotropy.", "Spin–orbit coupling is added to the collinear state by second variation. In r²SCAN the spin moments within atomic spheres are Ir 0.86, O 0.11 μB. The net spin moment gives μ₀M = 0.17 T.", "Orbital moments within atomic spheres, in second variation, with the spins along a, and positive where parallel to the atom's spin: Ir 0.208; O 0.015 μB.", "The remaining notes are on the crystal's structure and ground state.", "The crystal lies 33 meV per atom above another structure of this formula, one from the Materials Project in space group P2_1/c.", "The Ir ions lie on a symmetry axis and, by a rough count from the net moment, may have their d level partly filled. Uniform strains that split it led to no clearly lower state, but no run started from a Jahn–Teller distortion that alternates from ion to ion. So r²SCAN could have missed a gap that needs such a distortion, or an order of the orbitals or charges.", "Spin–orbit coupling takes the ground state's density of states at the Fermi level from 0.28 to 0.22 per eV per atom.", "By the formula's charges, its Ir has four 5d electrons, and in an octahedron spin–orbit coupling usually leaves such an ion with no moment (J = 0). So the real crystal may well have no moments on Ir, and no order of them. In our tests K₂OsBr₆ and Ba₂YIrO₆ kept their moments even with the coupling, though both are really non-magnetic (Warzanowski et al., doi:10.1103/PhysRevB.108.125120, 2023; and Hammerath et al., arXiv:1707.06027, 2017)."]}, "run_times": {"this_property": ["r²SCAN single point with force-theorem magnetic anisotropy (10 atoms, 7×7×7 k-mesh, spin-polarised): 25 s on 4 vCPUs (AMD EPYC)."]}}